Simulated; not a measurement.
{"material": "amorphous SiO₂/largely crystalline HfO₂ with an oxide layer of 75% Mo and 25% Gd", "family": "dipole layers between amorphous silica and largely crystalline hafnia", "design": {"dopant": "Mo", "codopant": "Gd", "share": 25}, "added_cations_1e14_per_cm2": {"Gd": 1.81, "Mo": 5.44}, "method": "Learned potentials made this structure. NEP89 quenched the two films, and PET-MAD relaxed them, and then, with every mass set to 25 u, melted the middle of the stack at 5000 K, held it at 3200 K for 4.5 ps, cooled it to 1400 K in 9 ps and then to 100 K, and relaxed it. r²SCAN in VASP at 420 eV (PAW, Γ point, dipole correction) then relaxed it for up to 12 steps, towards 0.12 eV/Å. Atoms tagged 0 stayed where the potentials put them, and those tagged 2 moved as one body. A threshold shift is the vacuum step of a blank, which is the same stack with a layer of HfO₂, less this stack's. The learned potential is poor for open 4f shells, so it melted Y in place of Gd, and only the DFT relaxation tells the two apart. There Gd is trivalent, with its 4f electrons held in the core, so their levels are left out of the gap. Our DFT code has no PAW file of Eu, Gd or Yb with 4f in the core, so VASP calculated these cells. The undoped ones are our DFT code's.", "check_against_measurements": "This method missed its check: for six elements, differences between mean shifts were 0.32 V off, where 0.25 was allowed and predicting no change gives 0.44. That supports a large change's direction, and not its size. The other quantities are unchecked. Measured with Gd alone, in other stacks: about −0.35 V from a cap of unknown dose, though +0.11 V without the gate's silicon overlayer (Caraveo-Frescas et al., Applied Physics Letters, 2012). No measured shift was compared for Mo.", "limits": "There is no silicon channel, gate metal or fixed charge, and the layer was put at the interface by hand. The potentials have no explicit long-range electrostatics. PET-MAD's energies favour large dipoles more than r²SCAN's do, so it probably exaggerates differences between layers. The slab's free faces can set its gap. The melt's height is fixed by an assumed volume for each oxide, which the added thickness mostly repeats.", "note": "This is one small glass. Its step scatters from glass to glass by 0.6 to 1.2 V, depending on the layer, so only the mean of many is a prediction. A state's shares are of its weight inside VASP's PAW spheres, and another division would give other shares.", "zero_of_the_shifts": "The blank only adds HfO₂ to HfO₂, which should shift nothing, yet its vacuum step lies 0.26 ± 0.05 V from that of the stack with no layer, for an unknown cause. So the zero of these shifts is unsure by about that much, and those from the blank were mostly more negative than the measured ones.", "threshold_shift_of_all_cells_V": {"mean": -0.372, "standard_error": 0.076, "cells": 127, "mean_from_the_stack_with_no_layer": -0.111}, "r2SCAN": {"vacuum_step_hafnia_less_silica_eV": -1.491, "slab_gap_eV": 1.794, "highest_filled_state_shares": {"Si": 0.0, "O": 0.94, "Hf": 0.05, "Mo": 0.0, "Gd": 0.0}, "lowest_empty_state_shares": {"Si": 0.01, "O": 0.23, "Hf": 0.0, "Mo": 0.77, "Gd": 0.0}, "threshold_shift_V": -0.053, "largest_force_left_eV_per_angstrom": 0.131, "dopants": {"Gd": {"effective_coordination_number": 5.69, "oxygen_bond_angstrom": 2.322, "share_of_its_oxygens_on_Si": 0.0, "share_of_its_oxygens_on_Hf": 0.82}, "Mo": {"effective_coordination_number": 3.89, "oxygen_bond_angstrom": 1.79, "share_of_its_oxygens_on_Si": 0.22, "share_of_its_oxygens_on_Hf": 0.26}}, "Si_O_Si_bridges": 43, "oxygens_on_one_Si": 10, "O_O_bonds": 0}, "structure_from_the_learned_potentials": {"cell_angstrom": [10.5, 10.5, 30.0], "elements": "Si O Si Si Si O O O O Si O O Si O O O O O Si O O Si O O Si Si O Si O Si O O O O Si O O Si O Si O O O Si Si O Si Si Si O Si O O O Si O O O O O O O O Si O O O O O Si O O Hf O Hf O O O O O O Hf O O O Hf Hf O Hf O O Hf Hf Hf O O Hf O Hf O O Hf Hf Hf O Hf O O O Hf O O Hf Hf Hf O O O O O O Hf O O Hf O O O O O O O O O O Hf O O Hf Hf O O O O Mo O O Mo Gd Mo O O O Gd O O O O O O O O O O O O Mo O Mo O O Mo O", "tags": "00001001110001000001110011011001110110111000011011000011100110111100100022121212221221212222211121112112212222112212212112211122222111111211111111111111111111111111111111111", "positions_angstrom": [[8.664, 9.329, 6.028], [10.185, 8.838, 5.967], [7.684, 6.596, 5.881], [7.259, 2.282, 8.307], [8.328, 9.765, 12.698], [2.057, 10.131, 5.949], [5.978, 1.662, 7.513], [2.097, 5.933, 11.022], [3.823, 7.698, 11.646], [2.783, 2.364, 8.9], [9.453, 3.037, 5.034], [3.985, 9.291, 7.424], [4.941, 5.082, 6.054], [10.482, 0.267, 9.339], [10.035, 4.465, 7.283], [1.264, 8.725, 8.013], [8.048, 9.364, 7.548], [1.68, 3.224, 8.08], [7.469, 8.053, 8.347], [0.194, 8.159, 18.407], [3.491, 7.34, 9.165], [9.647, 9.271, 17.696], [6.226, 5.941, 5.538], [8.746, 0.332, 5.418], [5.187, 4.402, 9.015], [3.549, 6.486, 10.561], [8.416, 2.32, 7.192], [9.302, 1.01, 10.212], [4.14, 3.198, 8.998], [5.539, 1.998, 5.967], [4.389, 0.881, 5.697], [9.792, 6.238, 11.426], [10.466, 8.351, 10.281], [7.922, 1.356, 9.444], [3.386, 0.126, 6.738], [2.502, 2.01, 10.493], [0.318, 4.792, 9.661], [2.026, 5.938, 5.902], [8.855, 0.041, 11.405], [3.602, 9.234, 11.12], [6.683, 3.702, 8.958], [6.88, 1.986, 5.044], [7.811, 8.13, 5.28], [4.512, 8.522, 8.725], [0.859, 4.606, 8.197], [9.861, 2.358, 10.893], [10.225, 2.769, 12.422], [1.22, 8.806, 6.391], [0.594, 5.32, 11.142], [4.741, 5.38, 10.28], [9.922, 4.499, 5.654], [8.8, 5.603, 5.259], [1.813, 5.718, 7.502], [5.887, 7.891, 8.207], [9.187, 7.653, 10.953], [0.516, 4.18, 12.281], [5.353, 6.738, 15.384], [4.932, 5.23, 7.658], [3.539, 5.602, 5.436], [2.172, 9.576, 10.428], [9.108, 10.236, 14.015], [0.9, 5.006, 5.138], [4.736, 9.512, 9.983], [0.87, 9.385, 9.46], [7.982, 7.83, 9.866], [8.616, 8.219, 12.358], [4.967, 3.49, 5.743], [1.839, 7.519, 5.648], [10.248, 10.346, 16.694], [8.409, 1.913, 5.62], [7.998, 6.759, 7.495], [3.024, 1.074, 7.982], [6.147, 5.252, 23.44], [7.259, 3.502, 23.15], [4.59, 0.08, 20.821], [9.98, 10.499, 22.952], [8.341, 6.988, 19.34], [7.59, 1.753, 24.964], [8.565, 5.208, 21.119], [4.781, 1.749, 24.916], [9.979, 3.495, 22.948], [3.483, 10.499, 24.539], [8.533, 8.788, 21.161], [2.011, 10.498, 23.147], [7.261, 0.004, 23.15], [1.999, 8.924, 19.416], [0.896, 1.749, 23.429], [8.61, 1.624, 20.618], [0.897, 8.749, 23.432], [2.339, 8.75, 24.961], [2.338, 1.752, 24.955], [8.735, 3.499, 24.537], [0.897, 5.248, 23.43], [1.942, 5.121, 19.623], [2.524, 9.225, 17.409], [5.222, 2.222, 11.407], [6.148, 8.753, 23.438], [0.662, 0.071, 19.448], [7.059, 8.642, 19.726], [5.872, 5.266, 21.304], [4.731, 0.002, 22.956], [4.351, 7.019, 20.862], [9.656, 7.016, 20.886], [8.734, 0.001, 24.539], [7.592, 5.25, 24.966], [1.914, 1.778, 19.756], [10.033, 1.75, 24.908], [4.782, 5.25, 24.914], [2.009, 6.999, 23.148], [6.145, 1.752, 23.439], [0.664, 1.688, 13.157], [3.385, 8.846, 20.947], [3.484, 6.998, 24.54], [3.481, 3.499, 24.539], [9.751, 10.458, 20.839], [9.978, 6.998, 22.948], [4.781, 8.749, 24.911], [3.193, 0.216, 19.243], [2.338, 5.249, 24.96], [9.331, 5.272, 16.19], [8.614, 9.9, 18.803], [8.737, 6.999, 24.54], [7.591, 8.755, 24.965], [6.678, 1.443, 14.466], [4.534, 3.493, 20.851], [6.814, 5.497, 17.507], [4.73, 7.0, 22.955], [10.033, 5.247, 24.905], [4.73, 3.499, 22.956], [2.01, 3.501, 23.143], [10.033, 8.744, 24.908], [0.53, 3.372, 19.413], [0.613, 8.594, 21.162], [5.875, 1.762, 21.233], [0.562, 1.747, 21.362], [0.121, 0.686, 14.864], [0.606, 5.402, 21.136], [7.259, 7.003, 23.155], [9.595, 3.435, 20.836], [7.069, 5.292, 19.586], [9.778, 2.374, 15.502], [5.861, 8.762, 21.358], [3.362, 5.238, 21.125], [0.625, 5.522, 18.007], [5.779, 5.251, 16.072], [4.867, 9.678, 14.9], [8.48, 3.72, 19.049], [7.829, 2.688, 14.931], [7.01, 1.828, 19.073], [5.21, 0.221, 13.666], [7.7, 2.497, 16.729], [4.108, 1.712, 13.813], [5.834, 3.616, 19.315], [9.992, 3.518, 17.436], [8.788, 2.887, 13.281], [3.438, 3.964, 12.397], [6.704, 9.978, 12.825], [2.725, 6.97, 19.373], [2.101, 0.376, 15.211], [3.895, 10.282, 12.319], [1.698, 1.791, 17.578], [5.757, 7.06, 19.419], [0.807, 7.133, 15.622], [3.069, 3.486, 19.346], [3.353, 1.763, 21.197], [4.372, 0.969, 16.851], [2.758, 0.443, 16.901], [4.361, 4.426, 16.515], [3.646, 2.344, 12.021], [6.899, 4.216, 14.79], [8.924, 8.077, 16.775], [10.212, 6.693, 16.808], [5.995, 10.346, 19.309]]}, "structure_after_r2SCAN": {"cell_angstrom": [10.5, 10.5, 30.0], "elements": "Si O Si Si Si O O O O Si O O Si O O O O O Si O O Si O O Si Si O Si O Si O O O O Si O O Si O Si O O O Si Si O Si Si Si O Si O O O Si O O O O O O O O Si O O O O O Si O O Hf O Hf O O O O O O Hf O O O Hf Hf O Hf O O Hf Hf Hf O O Hf O Hf O O Hf Hf Hf O Hf O O O Hf O O Hf Hf Hf O O O O O O Hf O O Hf O O O O O O O O O O Hf O O Hf Hf O O O O Mo O O Mo Gd Mo O O O Gd O O O O O O O O O O O O Mo O Mo O O Mo O", "tags": "00001001110001000001110011011001110110111000011011000011100110111100100022121212221221212222211121112112212222112212212112211122222111111211111111111111111111111111111111111", "positions_angstrom": [[8.664, 9.329, 6.028], [10.185, 8.838, 5.967], [7.684, 6.596, 5.881], [7.259, 2.282, 8.307], [8.363, 9.807, 12.739], [2.057, 10.131, 5.949], [5.978, 1.662, 7.513], [2.092, 5.967, 11.024], [3.855, 7.699, 11.646], [2.784, 2.366, 8.898], [9.453, 3.037, 5.034], [3.985, 9.291, 7.424], [4.941, 5.082, 6.054], [10.495, 0.264, 9.356], [10.035, 4.465, 7.283], [1.264, 8.725, 8.013], [8.048, 9.364, 7.548], [1.68, 3.224, 8.08], [7.469, 8.053, 8.347], [0.091, 8.435, 18.467], [3.495, 7.343, 9.171], [9.542, 9.521, 17.732], [6.226, 5.941, 5.538], [8.746, 0.332, 5.418], [5.188, 4.404, 9.016], [3.556, 6.49, 10.569], [8.416, 2.32, 7.192], [9.311, 1.017, 10.214], [4.138, 3.201, 9.0], [5.539, 1.998, 5.967], [4.389, 0.881, 5.697], [9.773, 6.256, 11.422], [10.462, 8.354, 10.279], [7.933, 1.36, 9.44], [3.386, 0.126, 6.738], [2.494, 2.024, 10.492], [0.332, 4.815, 9.662], [2.026, 5.938, 5.902], [8.846, 0.079, 11.424], [3.629, 9.239, 11.135], [6.682, 3.698, 8.963], [6.88, 1.986, 5.044], [7.811, 8.13, 5.28], [4.512, 8.522, 8.725], [0.859, 4.606, 8.197], [9.898, 2.367, 10.871], [10.236, 2.796, 12.399], [1.22, 8.806, 6.391], [0.588, 5.357, 11.141], [4.741, 5.378, 10.284], [9.922, 4.499, 5.654], [8.8, 5.603, 5.259], [1.813, 5.718, 7.502], [5.887, 7.891, 8.207], [9.176, 7.679, 10.963], [0.504, 4.218, 12.282], [5.735, 7.079, 15.172], [4.932, 5.23, 7.658], [3.539, 5.602, 5.436], [2.187, 9.564, 10.446], [9.17, 10.312, 14.028], [0.9, 5.006, 5.138], [4.745, 9.518, 9.979], [0.883, 9.38, 9.469], [7.972, 7.844, 9.873], [8.624, 8.261, 12.374], [4.967, 3.49, 5.743], [1.839, 7.519, 5.648], [10.186, 10.584, 16.736], [8.409, 1.913, 5.62], [7.998, 6.759, 7.495], [3.024, 1.074, 7.982], [6.0, 5.558, 23.447], [7.112, 3.809, 23.157], [4.471, 0.383, 20.846], [9.833, 10.806, 22.959], [8.212, 7.296, 19.374], [7.442, 2.06, 24.971], [8.439, 5.504, 21.113], [4.634, 2.056, 24.923], [9.832, 3.802, 22.955], [3.336, 10.806, 24.546], [8.411, 9.101, 21.167], [1.864, 10.805, 23.154], [7.114, 0.311, 23.157], [1.886, 9.211, 19.47], [0.748, 2.056, 23.436], [8.507, 1.922, 20.597], [0.75, 9.056, 23.438], [2.192, 9.057, 24.968], [2.191, 2.058, 24.962], [8.588, 3.806, 24.544], [0.75, 5.555, 23.437], [1.83, 5.423, 19.694], [2.48, 9.465, 17.487], [5.187, 2.285, 11.413], [6.001, 9.06, 23.445], [0.558, 0.364, 19.495], [6.931, 8.938, 19.747], [5.745, 5.576, 21.313], [4.584, 0.309, 22.963], [4.235, 7.315, 20.881], [9.519, 7.326, 20.917], [8.587, 0.308, 24.546], [7.444, 5.557, 24.973], [1.804, 2.084, 19.794], [9.886, 2.057, 24.915], [4.634, 5.557, 24.921], [1.862, 7.306, 23.155], [5.998, 2.059, 23.446], [0.691, 1.749, 13.161], [3.274, 9.154, 20.968], [3.336, 7.305, 24.547], [3.334, 3.806, 24.546], [9.631, 10.762, 20.865], [9.831, 7.305, 22.955], [4.634, 9.056, 24.918], [3.075, 0.522, 19.269], [2.191, 5.556, 24.967], [9.315, 5.52, 16.158], [8.491, 10.176, 18.804], [8.59, 7.306, 24.546], [7.444, 9.062, 24.972], [6.615, 1.597, 14.468], [4.424, 3.797, 20.869], [6.788, 5.764, 17.496], [4.583, 7.306, 22.962], [9.886, 5.554, 24.912], [4.583, 3.806, 22.963], [1.863, 3.808, 23.15], [9.886, 9.051, 24.914], [0.435, 3.678, 19.464], [0.481, 8.896, 21.193], [5.744, 2.065, 21.247], [0.429, 2.052, 21.38], [0.119, 0.84, 14.905], [0.471, 5.718, 21.166], [7.112, 7.31, 23.162], [9.471, 3.737, 20.844], [6.955, 5.595, 19.59], [9.766, 2.544, 15.472], [5.734, 9.048, 21.374], [3.244, 5.536, 21.165], [0.553, 5.825, 18.047], [5.953, 5.573, 15.923], [4.874, 9.825, 15.003], [8.392, 4.03, 19.046], [7.839, 2.82, 14.892], [6.903, 2.11, 19.027], [5.226, 0.302, 13.712], [7.698, 2.7, 16.705], [4.062, 1.752, 13.808], [5.729, 3.925, 19.336], [9.938, 3.755, 17.435], [8.784, 2.905, 13.228], [3.403, 4.026, 12.378], [6.74, 10.033, 12.952], [2.608, 7.267, 19.436], [2.074, 0.595, 15.313], [3.966, 10.264, 12.343], [1.643, 2.072, 17.628], [5.639, 7.35, 19.432], [0.782, 7.427, 15.671], [2.958, 3.795, 19.389], [3.235, 2.066, 21.215], [4.356, 1.2, 16.916], [2.727, 0.695, 17.012], [4.423, 4.895, 16.206], [3.609, 2.398, 12.026], [7.008, 4.402, 14.708], [8.852, 8.325, 16.794], [10.152, 6.951, 16.819], [5.864, 10.625, 19.351]]}, "run_times": ["melt and quench of 2 cells with the learned potential PET-MAD, 64 runs (173 atoms): 2,677 to 6,083 s each on 4 vCPUs (AMD EPYC, Intel Xeon).", "r²SCAN relaxation in VASP, 128 runs (173 atoms): 1,698 to 10,120 s each on 16 vCPUs (AMD EPYC, Intel Xeon).", "HSE06 single point in VASP, 4 runs (173 atoms): 1,449 to 2,208 s each on 16 vCPUs (AMD EPYC, Intel Xeon)."]}